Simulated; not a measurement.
{"formula": "BaB2O4", "space_group": "Imma", "property": "spin–orbit splittings at the band edges", "method": {"name": "r²SCAN with spin–orbit coupling", "program": "dft", "known_error": "In our tests on 11 semiconductors with no atom heavier than tellurium, r²SCAN's split-off energies were typically 5% under the measured ones (in Carrier and Wei, arXiv:cond-mat/0403409), while its gaps are usually too narrow, and its spin splittings have had only one test against measurement (Sakano et al., arXiv:1205.3005)."}, "notes": ["The bands, and so the gap, were made self-consistent with spin–orbit coupling, with no atom moved.", "The crystal has an inversion, which with time reversal keeps every level twofold, so no band's spins are split.", "Coordinates of k are in the reciprocal axes of the conventional cell.", "The remaining notes are on the crystal's structure and ground state.", "The gap in r²SCAN is typically 20 to 30% too narrow, by our tests."], "structure": {"cell": {"a": 4.722, "b": 10.159, "c": 6.506}, "sites": [["Ba", "4e", 0, 0.25, 0.0349], ["B", "8h", 0, 0.0435, 0.642], ["O", "8g", 0.25, 0.5909, 0.25], ["O", "8h", 0, 0.096, 0.4192]], "relaxed_in": "r²SCAN", "starting_structure": "a calculated one from the Open Quantum Materials Database"}, "values": {"r²SCAN_gap_without_the_coupling_eV": 5.58, "r²SCAN_gap_with_the_coupling_eV": 5.59, "valence_top_at": "zone-boundary point k = (0, 1, 0)", "conduction_bottom_at": "Γ", "valence_spin_splitting_meV": 0, "valence_spin_splitting_coefficient_α_eV_Å": 0, "conduction_spin_splitting_meV": 0, "conduction_spin_splitting_coefficient_α_eV_Å": 0}, "measured": ["Measured on BaB2O4 (β, R3c): band gap 6.2 eV (single crystal, 298 K, direct).", "Measured on BaB2O4 (β, R3c): band gap 6.43 eV (single crystal, 298 K, direct).", "Measured on Ba(BO2)2 (R3c): optical gap 6.43 eV."], "ground_state": {"method": "r²SCAN", "program": "dft", "energy_above_hull_meV_per_atom": 35, "magnetic_order": "none"}, "notes_on_the_results": {"notes": ["Without the coupling, neither edge is a threefold level that lies clear of the other bands, so no split-off energy is given.", "The remaining notes are on the crystal's structure and ground state.", "The crystal's relaxation began in space group C2/c with 14 atoms in the primitive cell, and ended within 0.03 Å of the higher symmetry of space group Imma.", "The crystal lies 35 meV per atom above another structure of this formula, one from our own calculations in space group P2_1/c.", "Another structure of this formula, a measured one (COD 2015570) in space group R3c, lies 26 meV per atom below the crystal."]}, "run_times": {"this_property": ["r²SCAN+SOC single point with band energies (14 atoms, 72 k-points, with a search for the band edges over many further k-points): 11 s on 16 vCPUs (Intel Xeon)."]}}